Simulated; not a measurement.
{"series": "on α-cristobalite SiO₂(101) with 4.9 single silanols per nm²: first YCp₃ binds at O–H and loses Cp as CpH; then H₂O replaces the grafted group's Cp with OH, releasing CpH (twice); and in this step ZrL₄ binds at the grafted group's O–H and loses L as HL", "what_changes": "the ligand L", "about": "These values are gathered from the members' own records, and the series may have further members that aren't given here. A pair of members is compared in the methods that have both. The methods disagree on it if two put it in opposite orders, each by more than any stated margin, and it's otherwise too close to tell if one is within that margin. Signs are counted likewise. A percentage is null where the mean size is within the margin. Agreement between methods doesn't show that they're right.", "quantities": [{"quantity": "the largest rise on the whole way from the reactants to the products, any desorption included, in eV", "methods_and_checks": [{"for": ["Cl"], "about": "Plane-wave PAW DFT on slabs in VASP 6.6.1, with no zero-point terms. A learned potential proposed the structures, r²SCAN+rVV10 converged them, and any other method is a single point on those. This sort of step missed our check against measurements. Against 4 measured apparent activation energies, of silanes with silica's OH and of water with Al–CH₃, with zero-point terms added, r²SCAN+rVV10 was off by 0.27 eV on average (31% of their mean size), and too low in 2. On the same structures the error was 0.26 eV (30%) in HSE06-D3(BJ), 0.28 eV (33%) in rev-vdW-DF2, 0.48 eV (56%) in RPBE. Of 5 differences over 0.3 eV between those cases, r²SCAN+rVV10 had the right sign in 3, and was off by 0.45 eV (55%) on average. One reference was measured in supercritical CO₂, and one is our slope through two measured rates. No barrier of a metal precursor, or on a nitride, was checked. As a rough test of energies, one molecule's ligand exchanges in r²SCAN+rVV10 released this share of a whole cycle's measured heat, which includes the film's condensation: 72% for Al₂O₃. These checks, and any counts of repeated searches, are from calculations in our DFT code, another code. On our DFT code's structures for 81 cases, VASP's barriers and energies differed from that code's by a mean 0.016 eV in r²SCAN+rVV10 (1.4% of their mean size), by 0.009 eV or less in HSE06-D3(BJ) and RPBE (under 1%), and by 0.031 eV in rev-vdW-DF2 (3%). In the 38 quickest of 64 cases that were repeated whole, r²SCAN+rVV10's values differed by a median 0.013 eV (1%). But three of those searches ended with another path or site, and had values up to fourfold, or 1.5 eV, apart. RPBE has no dispersion term, so can put a state that dispersion binds, as it does a large adsorbed molecule, far too high. The methods' agreement is therefore also counted without it. A value “on a cluster” is a hybrid's on the slab, corrected to the named method on a cluster that is cut from it, and so isn't independent of that hybrid's."}, {"for": ["NMe₂"], "about": "Plane-wave PAW DFT on slabs in VASP 6.6.1, with no zero-point terms. A learned potential proposed the structures, r²SCAN+rVV10 converged them, and any other method is a single point on those. This sort of step missed our check against measurements. Against 4 measured apparent activation energies, of silanes with silica's OH and of water with Al–CH₃, with zero-point terms added, r²SCAN+rVV10 was off by 0.27 eV on average (31% of their mean size), and too low in 2. On the same structures the error was 0.26 eV (30%) in HSE06-D3(BJ), 0.28 eV (33%) in rev-vdW-DF2, 0.48 eV (56%) in RPBE. Of 5 differences over 0.3 eV between those cases, r²SCAN+rVV10 had the right sign in 3, and was off by 0.45 eV (55%) on average. One reference was measured in supercritical CO₂, and one is our slope through two measured rates. No barrier of a metal precursor, or on a nitride, was checked. As a rough test of energies, one molecule's ligand exchanges in r²SCAN+rVV10 released this share of a whole cycle's measured heat, which includes the film's condensation: 72% for Al₂O₃. These checks, and any counts of repeated searches, are from calculations in our DFT code, another code. On our DFT code's structures for 81 cases, VASP's barriers and energies differed from that code's by a mean 0.016 eV in r²SCAN+rVV10 (1.4% of their mean size), by 0.009 eV or less in HSE06-D3(BJ) and RPBE (under 1%), and by 0.031 eV in rev-vdW-DF2 (3%). In the 38 quickest of 64 cases that were repeated whole, r²SCAN+rVV10's values differed by a median 0.013 eV (1%). But three of those searches ended with another path or site, and had values up to fourfold, or 1.5 eV, apart. RPBE has no dispersion term, so can put a state that dispersion binds, as it does a large adsorbed molecule, far too high. The methods' agreement is therefore also counted without it."}], "members": [{"member": "Cl", "note": "Its own record lists a doubt. A ligand on its prepared surface had gained or lost an atom. Its largest rise ends at a product far above its lowest. In such a lowest product the bridging O usually keeps an H, and the graft can gain a further bond to the surface, which the value includes.", "r²SCAN+rVV10": 1.83, "HSE06-D3(BJ)": 1.84, "rev-vdW-DF2": 1.66, "RPBE": 1.23, "ωB97M-V on a cluster": 1.84}, {"member": "NMe₂", "note": "Its own record lists a doubt. A ligand on its prepared surface had gained or lost an atom. Its largest rise ends at a product far above its lowest. In such a lowest product the bridging O usually keeps an H, and the graft can gain a further bond to the surface, which the value includes.", "r²SCAN+rVV10": 0.98, "HSE06-D3(BJ)": 0.9, "rev-vdW-DF2": 0.87, "RPBE": 0.47}], "agreement": {"margin": 0.03, "all methods but RPBE and ωB97M-V on a cluster": {"on_each_member's_sign": {"agree": 2, "disagree": 0}, "on_each_pair's_order": {"agree": 1, "disagree": 0}}, "all methods": {"on_each_member's_sign": {"agree": 2, "disagree": 0}, "on_each_pair's_order": {"agree": 1, "disagree": 0}}, "HSE06-D3(BJ) against r²SCAN+rVV10": {"on_each_member's_sign": {"agree": 2, "disagree": 0}, "on_each_pair's_order": {"agree": 1, "disagree": 0}, "mean_difference": -0.035, "mean_absolute_difference_as_percent_of_the_mean_size": 3.2, "mean_absolute_difference_in_changes_between_members_as_percent_of_their_mean_size": 10.6}, "rev-vdW-DF2 against r²SCAN+rVV10": {"on_each_member's_sign": {"agree": 2, "disagree": 0}, "on_each_pair's_order": {"agree": 1, "disagree": 0}, "mean_difference": -0.14, "mean_absolute_difference_as_percent_of_the_mean_size": 10.0, "mean_absolute_difference_in_changes_between_members_as_percent_of_their_mean_size": 7.1}, "RPBE against r²SCAN+rVV10": {"on_each_member's_sign": {"agree": 2, "disagree": 0}, "on_each_pair's_order": {"agree": 1, "disagree": 0}, "mean_difference": -0.555, "mean_absolute_difference_as_percent_of_the_mean_size": 39.5, "mean_absolute_difference_in_changes_between_members_as_percent_of_their_mean_size": 10.6}}}, {"quantity": "the adsorption energy, in eV", "methods_and_checks": [{"for": ["Cl"], "about": "Plane-wave PAW DFT on slabs in VASP 6.6.1, with no zero-point terms. A learned potential proposed the structures, r²SCAN+rVV10 converged them, and any other method is a single point on those. This sort of step missed our check against measurements. Against 4 measured apparent activation energies, of silanes with silica's OH and of water with Al–CH₃, with zero-point terms added, r²SCAN+rVV10 was off by 0.27 eV on average (31% of their mean size), and too low in 2. On the same structures the error was 0.26 eV (30%) in HSE06-D3(BJ), 0.28 eV (33%) in rev-vdW-DF2, 0.48 eV (56%) in RPBE. Of 5 differences over 0.3 eV between those cases, r²SCAN+rVV10 had the right sign in 3, and was off by 0.45 eV (55%) on average. One reference was measured in supercritical CO₂, and one is our slope through two measured rates. No barrier of a metal precursor, or on a nitride, was checked. As a rough test of energies, one molecule's ligand exchanges in r²SCAN+rVV10 released this share of a whole cycle's measured heat, which includes the film's condensation: 72% for Al₂O₃. These checks, and any counts of repeated searches, are from calculations in our DFT code, another code. On our DFT code's structures for 81 cases, VASP's barriers and energies differed from that code's by a mean 0.016 eV in r²SCAN+rVV10 (1.4% of their mean size), by 0.009 eV or less in HSE06-D3(BJ) and RPBE (under 1%), and by 0.031 eV in rev-vdW-DF2 (3%). In the 38 quickest of 64 cases that were repeated whole, r²SCAN+rVV10's values differed by a median 0.013 eV (1%). But three of those searches ended with another path or site, and had values up to fourfold, or 1.5 eV, apart. RPBE has no dispersion term, so can put a state that dispersion binds, as it does a large adsorbed molecule, far too high. The methods' agreement is therefore also counted without it. A value “on a cluster” is a hybrid's on the slab, corrected to the named method on a cluster that is cut from it, and so isn't independent of that hybrid's."}, {"for": ["NMe₂"], "about": "Plane-wave PAW DFT on slabs in VASP 6.6.1, with no zero-point terms. A learned potential proposed the structures, r²SCAN+rVV10 converged them, and any other method is a single point on those. This sort of step missed our check against measurements. Against 4 measured apparent activation energies, of silanes with silica's OH and of water with Al–CH₃, with zero-point terms added, r²SCAN+rVV10 was off by 0.27 eV on average (31% of their mean size), and too low in 2. On the same structures the error was 0.26 eV (30%) in HSE06-D3(BJ), 0.28 eV (33%) in rev-vdW-DF2, 0.48 eV (56%) in RPBE. Of 5 differences over 0.3 eV between those cases, r²SCAN+rVV10 had the right sign in 3, and was off by 0.45 eV (55%) on average. One reference was measured in supercritical CO₂, and one is our slope through two measured rates. No barrier of a metal precursor, or on a nitride, was checked. As a rough test of energies, one molecule's ligand exchanges in r²SCAN+rVV10 released this share of a whole cycle's measured heat, which includes the film's condensation: 72% for Al₂O₃. These checks, and any counts of repeated searches, are from calculations in our DFT code, another code. On our DFT code's structures for 81 cases, VASP's barriers and energies differed from that code's by a mean 0.016 eV in r²SCAN+rVV10 (1.4% of their mean size), by 0.009 eV or less in HSE06-D3(BJ) and RPBE (under 1%), and by 0.031 eV in rev-vdW-DF2 (3%). In the 38 quickest of 64 cases that were repeated whole, r²SCAN+rVV10's values differed by a median 0.013 eV (1%). But three of those searches ended with another path or site, and had values up to fourfold, or 1.5 eV, apart. RPBE has no dispersion term, so can put a state that dispersion binds, as it does a large adsorbed molecule, far too high. The methods' agreement is therefore also counted without it."}], "members": [{"member": "Cl", "note": "Its own record lists a doubt. A ligand on its prepared surface had gained or lost an atom. In its adsorbed state a bond of the surface's own has already changed. Its largest rise ends at a product far above its lowest. In such a lowest product the bridging O usually keeps an H, and the graft can gain a further bond to the surface, which the value includes.", "r²SCAN+rVV10": -2.55, "HSE06-D3(BJ)": -2.61, "rev-vdW-DF2": -2.26, "RPBE": -1.22, "ωB97M-V on a cluster": -2.75}, {"member": "NMe₂", "note": "Its own record lists a doubt. A ligand on its prepared surface had gained or lost an atom. Its largest rise ends at a product far above its lowest. In such a lowest product the bridging O usually keeps an H, and the graft can gain a further bond to the surface, which the value includes.", "r²SCAN+rVV10": -2.04, "HSE06-D3(BJ)": -1.89, "rev-vdW-DF2": -1.78, "RPBE": -0.32}], "agreement": {"margin": 0.03, "all methods but RPBE and ωB97M-V on a cluster": {"on_each_member's_sign": {"agree": 2, "disagree": 0}, "on_each_pair's_order": {"agree": 1, "disagree": 0}}, "all methods": {"on_each_member's_sign": {"agree": 2, "disagree": 0}, "on_each_pair's_order": {"agree": 1, "disagree": 0}}, "HSE06-D3(BJ) against r²SCAN+rVV10": {"on_each_member's_sign": {"agree": 2, "disagree": 0}, "on_each_pair's_order": {"agree": 1, "disagree": 0}, "mean_difference": 0.045, "mean_absolute_difference_as_percent_of_the_mean_size": 4.6, "mean_absolute_difference_in_changes_between_members_as_percent_of_their_mean_size": 41.2}, "rev-vdW-DF2 against r²SCAN+rVV10": {"on_each_member's_sign": {"agree": 2, "disagree": 0}, "on_each_pair's_order": {"agree": 1, "disagree": 0}, "mean_difference": 0.275, "mean_absolute_difference_as_percent_of_the_mean_size": 12.0, "mean_absolute_difference_in_changes_between_members_as_percent_of_their_mean_size": 5.9}, "RPBE against r²SCAN+rVV10": {"on_each_member's_sign": {"agree": 2, "disagree": 0}, "on_each_pair's_order": {"agree": 1, "disagree": 0}, "mean_difference": 1.52, "mean_absolute_difference_as_percent_of_the_mean_size": 66.4, "mean_absolute_difference_in_changes_between_members_as_percent_of_their_mean_size": 76.5}}}, {"quantity": "the reaction energy, in eV", "methods_and_checks": [{"for": ["Cl"], "about": "Plane-wave PAW DFT on slabs in VASP 6.6.1, with no zero-point terms. A learned potential proposed the structures, r²SCAN+rVV10 converged them, and any other method is a single point on those. This sort of step missed our check against measurements. Against 4 measured apparent activation energies, of silanes with silica's OH and of water with Al–CH₃, with zero-point terms added, r²SCAN+rVV10 was off by 0.27 eV on average (31% of their mean size), and too low in 2. On the same structures the error was 0.26 eV (30%) in HSE06-D3(BJ), 0.28 eV (33%) in rev-vdW-DF2, 0.48 eV (56%) in RPBE. Of 5 differences over 0.3 eV between those cases, r²SCAN+rVV10 had the right sign in 3, and was off by 0.45 eV (55%) on average. One reference was measured in supercritical CO₂, and one is our slope through two measured rates. No barrier of a metal precursor, or on a nitride, was checked. As a rough test of energies, one molecule's ligand exchanges in r²SCAN+rVV10 released this share of a whole cycle's measured heat, which includes the film's condensation: 72% for Al₂O₃. These checks, and any counts of repeated searches, are from calculations in our DFT code, another code. On our DFT code's structures for 81 cases, VASP's barriers and energies differed from that code's by a mean 0.016 eV in r²SCAN+rVV10 (1.4% of their mean size), by 0.009 eV or less in HSE06-D3(BJ) and RPBE (under 1%), and by 0.031 eV in rev-vdW-DF2 (3%). In the 38 quickest of 64 cases that were repeated whole, r²SCAN+rVV10's values differed by a median 0.013 eV (1%). But three of those searches ended with another path or site, and had values up to fourfold, or 1.5 eV, apart. RPBE has no dispersion term, so can put a state that dispersion binds, as it does a large adsorbed molecule, far too high. The methods' agreement is therefore also counted without it. A value “on a cluster” is a hybrid's on the slab, corrected to the named method on a cluster that is cut from it, and so isn't independent of that hybrid's."}, {"for": ["NMe₂"], "about": "Plane-wave PAW DFT on slabs in VASP 6.6.1, with no zero-point terms. A learned potential proposed the structures, r²SCAN+rVV10 converged them, and any other method is a single point on those. This sort of step missed our check against measurements. Against 4 measured apparent activation energies, of silanes with silica's OH and of water with Al–CH₃, with zero-point terms added, r²SCAN+rVV10 was off by 0.27 eV on average (31% of their mean size), and too low in 2. On the same structures the error was 0.26 eV (30%) in HSE06-D3(BJ), 0.28 eV (33%) in rev-vdW-DF2, 0.48 eV (56%) in RPBE. Of 5 differences over 0.3 eV between those cases, r²SCAN+rVV10 had the right sign in 3, and was off by 0.45 eV (55%) on average. One reference was measured in supercritical CO₂, and one is our slope through two measured rates. No barrier of a metal precursor, or on a nitride, was checked. As a rough test of energies, one molecule's ligand exchanges in r²SCAN+rVV10 released this share of a whole cycle's measured heat, which includes the film's condensation: 72% for Al₂O₃. These checks, and any counts of repeated searches, are from calculations in our DFT code, another code. On our DFT code's structures for 81 cases, VASP's barriers and energies differed from that code's by a mean 0.016 eV in r²SCAN+rVV10 (1.4% of their mean size), by 0.009 eV or less in HSE06-D3(BJ) and RPBE (under 1%), and by 0.031 eV in rev-vdW-DF2 (3%). In the 38 quickest of 64 cases that were repeated whole, r²SCAN+rVV10's values differed by a median 0.013 eV (1%). But three of those searches ended with another path or site, and had values up to fourfold, or 1.5 eV, apart. RPBE has no dispersion term, so can put a state that dispersion binds, as it does a large adsorbed molecule, far too high. The methods' agreement is therefore also counted without it."}], "members": [{"member": "Cl", "note": "Its own record lists a doubt. A ligand on its prepared surface had gained or lost an atom. Its largest rise ends at a product far above its lowest. In such a lowest product the bridging O usually keeps an H, and the graft can gain a further bond to the surface, which the value includes.", "r²SCAN+rVV10": -1.41, "HSE06-D3(BJ)": -1.51, "rev-vdW-DF2": -1.25, "RPBE": -0.6}, {"member": "NMe₂", "note": "Its own record lists a doubt. A ligand on its prepared surface had gained or lost an atom. Its largest rise ends at a product far above its lowest. In such a lowest product the bridging O usually keeps an H, and the graft can gain a further bond to the surface, which the value includes.", "r²SCAN+rVV10": -2.65, "HSE06-D3(BJ)": -2.65, "rev-vdW-DF2": -2.42, "RPBE": -1.28}], "agreement": {"margin": 0.03, "all methods but RPBE": {"on_each_member's_sign": {"agree": 2, "disagree": 0}, "on_each_pair's_order": {"agree": 1, "disagree": 0}}, "all methods": {"on_each_member's_sign": {"agree": 2, "disagree": 0}, "on_each_pair's_order": {"agree": 1, "disagree": 0}}, "HSE06-D3(BJ) against r²SCAN+rVV10": {"on_each_member's_sign": {"agree": 2, "disagree": 0}, "on_each_pair's_order": {"agree": 1, "disagree": 0}, "mean_difference": -0.05, "mean_absolute_difference_as_percent_of_the_mean_size": 2.5, "mean_absolute_difference_in_changes_between_members_as_percent_of_their_mean_size": 8.1}, "rev-vdW-DF2 against r²SCAN+rVV10": {"on_each_member's_sign": {"agree": 2, "disagree": 0}, "on_each_pair's_order": {"agree": 1, "disagree": 0}, "mean_difference": 0.195, "mean_absolute_difference_as_percent_of_the_mean_size": 9.6, "mean_absolute_difference_in_changes_between_members_as_percent_of_their_mean_size": 5.6}, "RPBE against r²SCAN+rVV10": {"on_each_member's_sign": {"agree": 2, "disagree": 0}, "on_each_pair's_order": {"agree": 1, "disagree": 0}, "mean_difference": 1.09, "mean_absolute_difference_as_percent_of_the_mean_size": 53.7, "mean_absolute_difference_in_changes_between_members_as_percent_of_their_mean_size": 45.2}}}]}